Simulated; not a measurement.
{"formula": "Y2O2Te", "space_group": "Fddd", "property": "electric field gradients and quadrupole couplings", "method": {"name": "r²SCAN", "program": "dft", "known_error": "In our tests on 74 crystals, 83 quadrupole couplings of various elements lay typically 10% from the measured ones, and within 25% four times in five, though small ones can be far off."}, "notes": ["The gradients are for atoms at rest. Vzz is the tensor's principal value of largest size. A coupling is the size of eQVzz/h, for the isotope's tabulated quadrupole moment Q (Stone, IAEA, INDC(NDS)-0833, 2021).", "Spin–orbit coupling is left out, which can move the gradients at and beside Te. In our tests it moved some heavy elements' by next to nothing, and Bi's in Bi₂Se₃ by over half.", "The remaining notes are on the crystal's structure and ground state.", "The gap in r²SCAN is typically 20 to 30% too narrow, by our tests.", "With spin–orbit coupling a gap in r²SCAN is usually too narrow, so it needn't be nearer the real one than the gap without."], "caution": "Some of these results are doubtful; see the notes after them.", "structure": {"origin_choice": 2, "cell": {"a": 7.129, "b": 10.046, "c": 10.552}, "sites": [["Y", "16f", 0.125, 0.4454, 0.125], ["O", "16g", 0.125, 0.125, 0.4929], ["Te", "8a", 0.125, 0.125, 0.125]], "relaxed_in": "r²SCAN", "starting_structure": "a calculated one from the Alexandria database"}, "values": {"sites": {"Y": {"Vzz_1e21_V_per_m2": 12.6, "asymmetry": 0.66}, "O": {"Vzz_1e21_V_per_m2": -1.33, "asymmetry": 0.87, "Vzz_axis": "at 49° to its shortest bond (to Y)", "isotope": "17O", "quadrupole_coupling_size_MHz": 0.823, "highest_NQR_line_MHz": 0.222}, "Te": {"Vzz_1e21_V_per_m2": 11.0, "asymmetry": 0.94}}}, "ground_state": {"method": "r²SCAN", "program": "dft", "energy_above_hull_meV_per_atom": 71, "magnetic_order": "none"}, "notes_on_the_results": {"notes": ["By Löwdin's projections, O's p orbital along the axis of Vzz holds 1.69 electrons, and the two across it 1.66 each on average. These counts move charge from anions to cations, so they compare only between sites with like neighbours, and to about 0.03 electron. In our tests an imbalance of under 0.2 electron followed the gradient poorly.", "Where the asymmetry is near 1, Vzz's sign and axis say little.", "The remaining notes are on the crystal's structure and ground state.", "The crystal lies 71 meV per atom above another structure of this formula, one from the Materials Project in space group I4/mmm."]}, "run_times": {"this_property": ["r²SCAN single point with electric field gradients (10 atoms, 6×6×6 k-mesh): 11 s on 4 vCPUs (AMD EPYC).", "r²SCAN single point (10 atoms, 6×6×6 k-mesh): 15 s on 4 vCPUs (AMD EPYC).", "Together these used 1.7 vCPU-minutes."]}}